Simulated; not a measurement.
{"formula": "Pb2(VO)3(SeO3)5", "space_group": "Pnma", "property": "a calculation that gave no result", "of": "relaxed structure and ground state", "method": {"name": "optB88-vdW", "program": "VASP 6.6.1", "in_general": "The crystal is relaxed with density functional theory in VASP, a plane-wave PAW code, using optB88-vdW, a nonlocal van der Waals functional, with spin. DFT starts from a learned potential's guess (PET-MAD or PET-OMat) where that lies near the starting structure, and from the starting structure too where the guess goes far. A few collinear magnetic orders are tried wherever a moment survives, and the relaxation keeps the starting symmetry unless such an order lowers it. All this is at 0 K, for perfectly ordered crystals, without zero-point energy, spin–orbit coupling or a Hubbard U. VASP gives the energies, forces and stresses, and our own optimiser moves the atoms and the cell, with the stress corrected for the finite cutoff."}, "notes": ["Its times may leave out other runs that it had begun."], "structure": {"relaxed_in": null, "starting_structure": "a measured one from the Crystallography Open Database", "before_relaxation": {"space_group": "Pnma", "cell": {"a": 17.013, "b": 10.71, "c": 9.059}, "sites": [["Pb", "4c", 0.1918, 0.25, 0.1327], ["Pb", "4c", 0.2823, 0.25, 0.644], ["V", "4c", 0.4787, 0.25, 0.5202], ["V", "8d", 0.1573, 0.5075, 0.4729], ["Se", "4c", 0.0622, 0.25, 0.6052], ["Se", "8d", 0.0455, 0.0188, 0.1835], ["Se", "8d", 0.1869, 0.519, 0.8268], ["O", "4c", 0.0421, 0.25, 0.7823], ["O", "4c", 0.4294, 0.25, 0.3704], ["O", "8d", 0.058, 0.1164, 0.0352], ["O", "8d", 0.0869, 0.605, 0.4687], ["O", "8d", 0.0887, 0.6137, 0.1181], ["O", "8d", 0.1191, 0.0821, 0.2867], ["O", "8d", 0.1292, 0.1309, 0.6037], ["O", "8d", 0.2156, 0.5633, 0.6531], ["O", "8d", 0.2422, 0.6227, 0.9207], ["O", "8d", 0.2488, 0.6019, 0.3646]]}}, "notes_on_the_results": {"notes": ["It was stopped before it finished."]}, "run_times": {"this_calculation": ["The learned potential PET-OMat, first guess at the structure, which DFT may not use (112 atoms): 21 s on 4 vCPUs (AMD EPYC).", "VASP, optB88-vdW single point, 12 runs (112 atoms): from 27 min (8 k-points, light settings) to 3.0 h (32 k-points, spin-polarised) on 32 vCPUs, summing to 16 h.", "The learned potential PET-OMat, finite-difference Hessian to precondition DFT's relaxation, 2 runs (112 atoms): 27 to 34 s each on 4 vCPUs (AMD EPYC).", "VASP, optB88-vdW relaxation, 2 runs (112 atoms, spin-polarised): 3.0 h (8 k-points, 3 steps) and 5.2 h (4 k-points, 9 steps) on 32 vCPUs (AMD EPYC).", "VASP, optB88-vdW single point with band energies, unfinished (112 atoms, 18 k-points, spin-polarised): 10 h on 32 vCPUs (AMD EPYC).", "Together these used 1099 vCPU-hours."]}}